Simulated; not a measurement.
{"material": "amorphous SiO₂/largely crystalline HfO₂ with an oxide layer of 75% B and 25% Sn", "family": "dipole layers between amorphous silica and largely crystalline hafnia", "design": {"dopant": "Sn", "codopant": "B", "share": 75}, "added_cations_1e14_per_cm2": {"B": 5.44, "Sn": 1.81}, "method": "Learned potentials made this structure. NEP89 quenched the two films, and PET-MAD relaxed them, and then, with every mass set to 25 u, melted the middle of the stack at 5000 K, held it at 3200 K for 4.5 ps, cooled it to 1400 K in 9 ps and then to 100 K, and relaxed it. r²SCAN at 500 eV (PAW, Γ point, dipole correction) then relaxed it for up to 12 steps, towards 0.12 eV/Å. Atoms tagged 0 stayed where the potentials put them, and those tagged 2 moved as one body. The undoped stacks' and crystalline oxides' values were calculated beforehand in the DFT code, with the same PAW files. A threshold shift is the vacuum step of a blank, which is the same stack with a layer of HfO₂, less this stack's.", "check_against_measurements": "This method missed its check: for six elements, differences between mean shifts were 0.32 V off, where 0.25 was allowed and predicting no change gives 0.44. That supports a large change's direction, and not its size. The other quantities are unchecked. No measured shift was compared for B. No measured shift was compared for Sn.", "limits": "There is no silicon channel, gate metal or fixed charge, and the layer was put at the interface by hand. The potentials have no explicit long-range electrostatics. PET-MAD's energies favour large dipoles more than r²SCAN's do, so it probably exaggerates differences between layers. The slab's free faces can set its gap. The melt's height is fixed by an assumed volume for each oxide, which the added thickness mostly repeats.", "note": "This is one small glass. Its step scatters from glass to glass by 0.6 to 1.2 V, depending on the layer, so only the mean of many is a prediction. A state's shares are as the DFT code divides it among the atoms, and another division would give other shares.", "zero_of_the_shifts": "The blank only adds HfO₂ to HfO₂, which should shift nothing, yet its vacuum step lies 0.26 ± 0.05 V from that of the stack with no layer, for an unknown cause. So the zero of these shifts is unsure by about that much, and those from the blank were mostly more negative than the measured ones. This layer's mean shift is negative from the blank and positive from the stack with no layer, so the calculation doesn't show which way it moves a threshold.", "threshold_shift_of_all_cells_V": {"mean": -0.013, "standard_error": 0.08, "cells": 111, "mean_from_the_stack_with_no_layer": 0.24}, "r2SCAN": {"vacuum_step_hafnia_less_silica_eV": -0.713, "slab_gap_eV": 1.99, "highest_filled_state_shares": {"O": 0.95, "Si": 0.0, "Hf": 0.05, "B": 0.0, "Sn": 0.0}, "lowest_empty_state_shares": {"O": 0.54, "Si": 0.03, "Hf": 0.02, "B": 0.02, "Sn": 0.39}, "threshold_shift_V": -0.857, "largest_force_left_eV_per_angstrom": 2.844, "dopants": {"B": {"effective_coordination_number": 3.13, "oxygen_bond_angstrom": 1.387, "share_of_its_oxygens_on_Si": 0.35, "share_of_its_oxygens_on_Hf": 0.41}, "Sn": {"effective_coordination_number": 4.83, "oxygen_bond_angstrom": 2.016, "share_of_its_oxygens_on_Si": 0.12, "share_of_its_oxygens_on_Hf": 0.62}}, "Si_O_Si_bridges": 44, "oxygens_on_one_Si": 8, "O_O_bonds": 0}, "structure_from_the_learned_potentials": {"cell_angstrom": [10.5, 10.5, 29.0], "elements": "O Si Si O O Si Si O O Si O O O O O O Si Si O O O O O Si O O O O O Si O O Si Si Si O O O O O Si O Si O O Si O Si O O O O O O Si Si Si O Si O Si O O O O O Si Si Si O O O O O O O Hf O O Hf Hf O Hf O Hf O O Hf O O O Hf O O Hf O Hf O O Hf O O O O Hf O O O Hf Hf O O O Hf O Hf O Hf O O O Hf O Hf O Hf O O O Hf O O Hf O O Hf O Hf O O O Hf O O B O O B O O Sn B O O B O O O O O Sn O B O B", "tags": "011101101001001000001100111100000101100011010011010001100011010011011000122121121211212112122221111211222212211222212111211221121211122122112122111111111111111111111", "positions_angstrom": [[3.617, 1.126, 7.508], [10.263, 0.96, 12.019], [6.437, 1.308, 10.726], [7.433, 0.516, 9.795], [2.63, 7.328, 5.682], [7.019, 5.455, 11.649], [3.728, 1.193, 11.264], [6.095, 4.151, 5.919], [10.091, 6.794, 13.918], [1.507, 3.139, 6.304], [9.418, 0.23, 6.136], [4.406, 8.111, 11.365], [2.141, 4.634, 6.065], [0.182, 6.115, 6.127], [5.043, 0.529, 10.572], [10.441, 2.784, 5.972], [6.279, 2.517, 6.109], [1.749, 6.162, 6.458], [7.219, 9.412, 6.987], [8.988, 1.961, 8.058], [2.969, 10.453, 11.912], [6.776, 1.614, 12.282], [2.459, 2.173, 5.408], [8.832, 9.543, 7.088], [6.248, 4.275, 12.441], [7.624, 6.513, 12.728], [9.666, 7.103, 11.233], [2.185, 8.043, 12.48], [9.32, 8.074, 6.692], [2.61, 7.685, 8.777], [4.846, 8.746, 6.448], [6.202, 2.205, 7.708], [6.778, 5.261, 6.909], [9.091, 7.282, 12.765], [9.443, 6.507, 7.063], [9.671, 1.34, 10.55], [6.226, 2.837, 10.208], [1.699, 2.822, 7.899], [9.465, 6.393, 8.695], [7.808, 2.2, 5.657], [0.455, 4.009, 12.403], [6.011, 6.231, 10.66], [3.26, 8.761, 6.225], [1.968, 8.533, 10.008], [5.09, 1.649, 5.392], [9.194, 1.832, 6.434], [2.808, 1.76, 10.044], [1.915, 9.249, 11.485], [9.324, 9.931, 8.587], [8.209, 4.97, 10.658], [3.969, 6.852, 9.091], [2.619, 8.9, 7.703], [6.53, 4.688, 8.409], [0.543, 10.068, 11.717], [5.787, 2.788, 12.897], [3.077, 2.262, 8.535], [6.088, 8.315, 7.355], [6.265, 6.781, 6.864], [9.578, 5.778, 10.288], [0.495, 2.36, 12.354], [3.602, 1.123, 5.877], [4.286, 2.334, 12.307], [8.343, 5.433, 6.564], [1.749, 6.509, 8.065], [4.484, 5.131, 16.717], [9.87, 4.473, 13.512], [5.746, 3.326, 8.786], [8.914, 0.844, 9.251], [5.127, 7.426, 10.086], [5.972, 8.356, 8.987], [3.092, 10.142, 5.375], [4.138, 3.494, 8.635], [5.203, 10.25, 15.47], [0.306, 7.947, 21.602], [0.354, 9.698, 23.557], [0.578, 5.139, 15.526], [1.72, 9.696, 22.082], [9.618, 6.249, 19.08], [6.097, 7.721, 15.318], [6.969, 2.689, 22.1], [5.76, 4.45, 19.303], [5.558, 0.944, 21.612], [2.881, 5.914, 18.33], [1.569, 2.81, 19.992], [9.561, 4.44, 23.192], [6.826, 6.149, 20.015], [8.413, 9.694, 23.622], [0.045, 4.255, 19.434], [6.64, 9.73, 20.024], [8.08, 4.439, 21.814], [9.555, 9.594, 19.075], [6.969, 6.19, 22.1], [3.156, 9.694, 23.616], [8.415, 6.194, 23.622], [1.72, 2.695, 22.079], [7.44, 7.811, 17.764], [0.186, 8.052, 19.497], [3.825, 4.858, 14.258], [5.413, 2.724, 17.862], [6.972, 9.691, 22.096], [1.412, 9.667, 20.035], [3.987, 0.83, 18.827], [5.599, 2.69, 23.572], [5.553, 4.439, 21.614], [1.719, 6.196, 22.082], [2.835, 7.946, 21.798], [9.807, 4.33, 17.429], [8.084, 7.941, 21.808], [9.559, 7.942, 23.192], [4.845, 3.274, 16.072], [4.472, 6.708, 19.091], [5.555, 7.935, 21.613], [8.414, 2.689, 23.625], [9.561, 0.943, 23.191], [5.6, 6.188, 23.573], [3.841, 10.425, 16.883], [0.304, 4.445, 21.6], [6.007, 1.036, 19.216], [5.848, 2.724, 14.492], [9.562, 2.575, 19.554], [0.356, 2.695, 23.558], [0.075, 0.786, 19.464], [6.674, 2.764, 20.02], [4.302, 4.443, 23.194], [5.598, 9.692, 23.563], [8.394, 5.943, 17.34], [1.607, 6.085, 19.919], [2.837, 0.944, 21.796], [6.923, 4.82, 17.739], [4.302, 7.942, 23.194], [4.123, 7.756, 13.715], [9.284, 0.612, 13.286], [2.788, 2.43, 18.415], [2.833, 4.448, 21.798], [0.355, 6.194, 23.558], [6.859, 9.391, 16.514], [0.308, 0.949, 21.6], [4.304, 0.942, 23.192], [1.572, 4.294, 17.62], [1.295, 1.185, 17.984], [8.086, 0.942, 21.805], [6.04, 7.917, 19.327], [3.157, 2.695, 23.609], [3.156, 6.197, 23.613], [3.055, 5.072, 13.093], [0.209, 4.719, 10.886], [3.718, 4.192, 19.114], [3.484, 7.432, 12.415], [2.949, 7.031, 16.441], [2.304, 9.335, 16.37], [4.51, 6.512, 15.238], [0.465, 4.57, 16.719], [3.367, 1.974, 16.393], [5.079, 9.093, 17.82], [9.9, 5.502, 14.597], [8.106, 9.854, 14.986], [1.359, 7.665, 17.855], [7.027, 0.495, 17.647], [8.742, 8.855, 12.938], [8.727, 5.654, 15.455], [5.72, 9.09, 13.585], [3.425, 6.025, 12.203], [2.146, 8.086, 16.816], [1.968, 4.303, 12.897], [8.733, 9.946, 13.774]]}, "structure_after_r2SCAN": {"cell_angstrom": [10.5, 10.5, 29.0], "elements": "O Si Si O O Si Si O O Si O O O O O O Si Si O O O O O Si O O O O O Si O O Si Si Si O O O O O Si O Si O O Si O Si O O O O O O Si Si Si O Si O Si O O O O O Si Si Si O O O O O O O Hf O O Hf Hf O Hf O Hf O O Hf O O O Hf O O Hf O Hf O O Hf O O O O Hf O O O Hf Hf O O O Hf O Hf O Hf O O O Hf O Hf O Hf O O O Hf O O Hf O O Hf O Hf O O O Hf O O B O O B O O Sn B O O B O O O O O Sn O B O B", "tags": "011101101001001000001100111100000101100011010011010001100011010011011000122121121211212112122221111211222212211222212111211221121211122122112122111111111111111111111", "positions_angstrom": [[3.617, 1.126, 7.508], [10.061, 0.964, 11.975], [6.39, 1.23, 10.624], [7.341, 0.434, 9.656], [2.63, 7.328, 5.682], [7.03, 5.389, 11.571], [3.696, 1.149, 11.258], [6.095, 4.151, 5.919], [9.979, 6.915, 13.872], [1.507, 3.139, 6.304], [9.418, 0.23, 6.136], [4.676, 8.202, 11.534], [2.141, 4.634, 6.065], [0.182, 6.115, 6.127], [4.988, 0.436, 10.563], [10.441, 2.784, 5.972], [6.279, 2.517, 6.109], [1.749, 6.162, 6.458], [7.219, 9.412, 6.987], [8.988, 1.961, 8.058], [2.97, 10.374, 11.953], [6.748, 1.483, 12.17], [2.459, 2.173, 5.408], [8.832, 9.543, 7.088], [6.336, 4.179, 12.382], [7.621, 6.526, 12.558], [9.838, 6.918, 11.177], [1.818, 8.014, 12.311], [9.32, 8.074, 6.692], [2.61, 7.685, 8.777], [4.846, 8.746, 6.448], [6.202, 2.205, 7.708], [6.778, 5.261, 6.909], [9.094, 7.25, 12.576], [9.443, 6.507, 7.063], [9.5, 1.405, 10.533], [6.194, 2.774, 10.187], [1.699, 2.822, 7.899], [9.465, 6.393, 8.695], [7.808, 2.2, 5.657], [0.365, 3.939, 12.271], [5.883, 6.09, 10.641], [3.26, 8.761, 6.225], [2.04, 8.632, 9.962], [5.09, 1.649, 5.392], [9.194, 1.832, 6.434], [2.788, 1.721, 10.046], [1.798, 9.324, 11.4], [9.324, 9.931, 8.587], [8.193, 4.914, 10.554], [3.969, 6.852, 9.091], [2.619, 8.9, 7.703], [6.53, 4.688, 8.409], [0.482, 10.179, 11.621], [5.839, 2.697, 12.809], [3.077, 2.262, 8.535], [6.088, 8.315, 7.355], [6.265, 6.781, 6.864], [9.601, 5.658, 10.19], [0.288, 2.308, 12.427], [3.602, 1.123, 5.877], [4.294, 2.289, 12.27], [8.343, 5.433, 6.564], [1.749, 6.509, 8.065], [4.327, 5.07, 16.565], [9.775, 4.615, 13.241], [5.746, 3.326, 8.786], [8.845, 0.833, 9.208], [5.186, 7.412, 10.087], [5.972, 8.356, 8.987], [3.092, 10.142, 5.375], [4.138, 3.494, 8.635], [4.715, 10.018, 14.875], [0.156, 7.612, 21.14], [0.205, 9.363, 23.094], [0.47, 5.118, 15.263], [1.571, 9.361, 21.62], [9.296, 5.994, 18.708], [5.869, 7.502, 14.71], [6.819, 2.354, 21.638], [5.64, 4.048, 18.992], [5.408, 0.609, 21.15], [2.683, 5.75, 17.991], [1.493, 2.456, 19.511], [9.411, 4.106, 22.73], [6.498, 5.862, 19.42], [8.263, 9.359, 23.16], [-0.08, 3.959, 19.015], [6.454, 9.379, 19.524], [7.931, 4.104, 21.351], [9.474, 9.409, 18.493], [6.819, 5.856, 21.638], [3.006, 9.359, 23.154], [8.265, 5.859, 23.16], [1.57, 2.36, 21.617], [6.983, 7.492, 17.228], [-0.087, 7.776, 19.058], [3.886, 4.687, 13.993], [5.04, 2.489, 17.784], [6.823, 9.356, 21.634], [1.278, 9.315, 19.553], [3.843, 0.53, 18.398], [5.449, 2.355, 23.11], [5.404, 4.104, 21.152], [1.569, 5.861, 21.62], [2.685, 7.612, 21.336], [9.638, 4.141, 17.029], [7.934, 7.606, 21.346], [9.409, 7.608, 22.73], [5.068, 3.25, 15.946], [3.812, 7.05, 18.793], [5.405, 7.6, 21.151], [8.264, 2.354, 23.163], [9.412, 0.608, 22.729], [5.45, 5.853, 23.11], [3.314, 10.348, 16.468], [0.154, 4.11, 21.138], [5.835, 0.694, 18.82], [5.987, 2.58, 14.381], [9.568, 2.215, 18.981], [0.207, 2.361, 23.095], [0.16, 0.478, 18.918], [6.65, 2.391, 19.575], [4.152, 4.109, 22.732], [5.449, 9.357, 23.101], [8.079, 5.613, 17.039], [1.308, 5.737, 19.483], [2.688, 0.609, 21.334], [6.647, 4.241, 17.126], [4.153, 7.608, 22.732], [3.551, 7.674, 13.709], [8.985, 0.513, 13.105], [2.809, 2.327, 17.994], [2.684, 4.113, 21.336], [0.205, 5.859, 23.096], [6.411, 9.141, 16.092], [0.159, 0.614, 21.138], [4.154, 0.608, 22.73], [1.415, 4.032, 17.246], [1.55, 0.793, 17.409], [7.936, 0.607, 21.343], [5.643, 7.654, 18.907], [3.007, 2.36, 23.146], [3.007, 5.862, 23.151], [2.972, 4.872, 12.96], [0.2, 4.521, 10.711], [3.611, 4.145, 18.841], [2.892, 7.246, 12.593], [2.664, 6.768, 16.085], [1.953, 9.046, 15.881], [4.302, 6.354, 15.055], [0.322, 4.424, 16.389], [3.501, 1.953, 15.948], [4.746, 8.92, 17.186], [9.832, 5.556, 14.422], [7.155, 9.683, 13.912], [0.989, 7.374, 17.391], [6.76, 0.276, 17.109], [8.786, 8.802, 12.418], [8.598, 5.632, 15.23], [5.198, 8.826, 13.294], [3.094, 5.997, 12.095], [1.806, 7.819, 16.383], [1.908, 4.087, 12.794], [8.301, 9.849, 13.136]]}, "run_times": ["melt and quench of 2 cells with the learned potential PET-MAD, 64 runs (165 atoms): 3,891 to 7,274 s each on 4 vCPUs (AMD EPYC).", "r²SCAN relaxation, 127 runs (165 atoms): 132 to 909 s each on 16 vCPUs (AMD EPYC, Intel Xeon).", "HSE06 single point, 4 runs (165 atoms): 714 to 772 s each on 16 vCPUs (Intel Xeon)."]}